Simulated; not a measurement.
{"material": "amorphous La₀.₈Ga₀.₂O₁.₅ on GaN", "family": "amorphous insulators on GaN and silicon carbide", "design": {"channel": "GaN", "host": "La", "guest": "Ga", "share": 0.2, "nitrogen": 0}, "what": "one cell of amorphous La₀.₈Ga₀.₂O₁.₅", "formula": "Ga8La32O60", "method": "Quenched from the melt with the learned potential PET-MAD, which also gave the vibrations, and relaxed with its cell in r²SCAN (our DFT code). The gap with vibrations is from one snapshot, so its difference from the gap at rest is noisy. A gap is at Γ. It passes over one filled level for every 20 anions, and up to as many empty ones that are spread over fewer than ten atoms. The optical permittivity is from r²SCAN in VASP.", "check_against_measurements": {"summary": "Barriers for holes were compared with 18 photoemission values from three groups, mostly of simple oxides on GaN. A change of insulator within one group's values was 0.63 eV off, against 1.03 eV for predicting no change, but among the metal oxides alone it was hardly better than predicting no change. Barriers for electrons failed the same check (1.6 eV off, no better than no change), and oxynitrides, the interface's own dipole and the other properties are unchecked.", "properties": {"barrier for holes": {"bar": "missed, with an error in a change of 0.63 eV, where 0.5 was allowed and predicting no change gives 1.03", "least_change_taken_as_resolved": "0.65 eV"}}, "failed": {"barrier for electrons": "an error in a change of 1.63 eV, against a bar of 0.50 and 1.60 for predicting no change"}}, "known_limit": "Against 12 measured cases on GaN and SiC, ten of this method's conduction edges were within about 0.8 eV, as often high as low. MgO's was about 3 eV too low, and that of an oxide of Al and Ti 1.5 eV too high. So a change in the barrier for electrons between insulators was no better than predicting none.", "caveats": ["By our own rule, a cell is partly crystallised if its cations' strongest Bragg peak is over half a perfect crystal's. Glassy ones have 0.15 to 0.4 of it, and some lie between.", "The hybrid's gaps of these glasses can miss those of real films by about 2 eV either way. Silica's is 9.9 eV against a measured 8.9 (Afanas'ev and Stesmans, 2000), and MgO's barriers on GaN are 2.3 eV for holes and 0.1 for electrons, against a measured 1.2 and 2.8 (Supardan and colleagues, 2019)."], "quench_ps": 14.4, "partly_crystallised": false, "density_g_cm3": 5.998, "optical_permittivity_zz": 4.082, "gap_ev": {"r2scan": 3.904, "hse06": 4.896, "dielectric_dependent_pbe0": 5.586, "dielectric_dependent_pbe0_with_vibrations": 5.464}, "cations": {"Ga": {"anions_around": 4.0, "median_bond_angstrom": 1.851}, "La": {"anions_around": 6.656, "median_bond_angstrom": 2.483}}, "largest_force_left_ev_angstrom": 0.042, "structure_from_learned_potential": {"lattice_angstrom": [[11.854, 0.0, 0.0], [0.0, 11.854, 0.0], [0.0, 0.0, 11.854]], "sites_fractional": [["O", 0.1315, 0.7906, 0.3194], ["La", 0.9874, 0.9459, 0.3352], ["O", 0.9342, 0.5795, 0.1783], ["O", 0.0305, 0.1539, 0.9456], ["La", 0.7876, 0.8758, 0.5529], ["La", 0.3083, 0.8566, 0.7849], ["O", 0.438, 0.5757, 0.4417], ["La", 0.8808, 0.2987, 0.5311], ["O", 0.3222, 0.9351, 0.1475], ["O", 0.6572, 0.4892, 0.0541], ["La", 0.5644, 0.0754, 0.8544], ["O", 0.7167, 0.4293, 0.5054], ["La", 0.0345, 0.4121, 0.1212], ["O", 0.7612, 0.172, 0.8777], ["O", 0.6513, 0.7266, 0.6012], ["Ga", 0.4255, 0.1809, 0.5556], ["La", 0.5339, 0.4062, 0.4157], ["La", 0.3297, 0.4318, 0.1236], ["O", 0.1808, 0.5691, 0.1209], ["La", 0.0068, 0.8235, 0.8292], ["O", 0.5075, 0.3918, 0.218], ["O", 0.2243, 0.4252, 0.3243], ["La", 0.2761, 0.6269, 0.3205], ["Ga", 0.1499, 0.1008, 0.8642], ["O", 0.8238, 0.1426, 0.4111], ["O", 0.2776, 0.0419, 0.9383], ["O", 0.2058, 0.615, 0.4949], ["O", 0.2298, 0.2653, 0.1323], ["O", 0.3272, 0.3002, 0.5436], ["La", 0.6336, 0.3217, 0.6921], ["La", 0.1853, 0.5802, 0.8857], ["O", 0.4975, 0.4608, 0.6882], ["Ga", 0.5773, 0.5347, 0.1789], ["O", 0.4756, 0.1915, 0.709], ["O", 0.5826, 0.3455, 0.8729], ["O", 0.7058, 0.623, 0.8404], ["O", 0.0734, 0.9196, 0.0455], ["O", 0.4565, 0.6028, 0.107], ["O", 0.8252, 0.3872, 0.7143], ["La", 0.5261, 0.5313, 0.8931], ["La", 0.9596, 0.31, 0.8418], ["La", 0.6238, 0.799, 0.7905], ["Ga", 0.4676, 0.9344, 0.5763], ["O", 0.8564, 0.6942, 0.4641], ["O", 0.3572, 0.0414, 0.5418], ["O", 0.5849, 0.9375, 0.4764], ["La", 0.7925, 0.5792, 0.646], ["O", 0.3566, 0.1173, 0.3008], ["La", 0.8131, 0.5988, 0.0108], ["La", 0.3704, 0.6147, 0.6254], ["O", 0.8723, 0.389, 0.0093], ["O", 0.92, 0.1471, 0.6819], ["O", 0.0906, 0.4229, 0.9319], ["O", 0.2483, 0.7833, 0.9591], ["O", 0.8885, 0.8666, 0.1563], ["O", 0.8979, 0.7416, 0.6887], ["O", 0.5378, 0.16, 0.028], ["La", 0.3084, 0.9327, 0.3601], ["Ga", 0.8788, 0.205, 0.277], ["O", 0.8758, 0.9563, 0.8774], ["O", 0.71, 0.985, 0.7146], ["O", 0.7689, 0.1602, 0.1757], ["Ga", 0.7436, 0.8443, 0.2087], ["O", 0.0049, 0.1239, 0.2304], ["O", 0.5597, 0.2142, 0.4812], ["La", 0.3325, 0.3272, 0.7685], ["O", 0.6428, 0.5614, 0.3169], ["Ga", 0.8266, 0.0666, 0.7785], ["La", 0.9103, 0.0438, 0.0512], ["O", 0.6887, 0.7168, 0.1367], ["La", 0.842, 0.5386, 0.3534], ["O", 0.1698, 0.2117, 0.7564], ["O", 0.9855, 0.914, 0.5314], ["O", 0.6088, 0.9291, 0.2071], ["La", 0.6468, 0.0712, 0.342], ["O", 0.9994, 0.6698, 0.9508], ["O", 0.3909, 0.803, 0.5389], ["La", 0.4879, 0.8062, 0.104], ["O", 0.5468, 0.8987, 0.9413], ["La", 0.3729, 0.1275, 0.1099], ["O", 0.4144, 0.7701, 0.2943], ["O", 0.2361, 0.483, 0.7054], ["O", 0.9687, 0.4966, 0.5298], ["O", 0.1333, 0.9733, 0.7707], ["O", 0.1484, 0.0353, 0.4055], ["La", 0.5628, 0.7314, 0.4144], ["La", 0.0458, 0.7145, 0.545], ["La", 0.1812, 0.2147, 0.3218], ["La", 0.687, 0.2916, 0.0358], ["O", 0.0675, 0.2492, 0.4972], ["Ga", 0.2244, 0.9202, 0.0295], ["O", 0.7799, 0.9016, 0.3553], ["O", 0.4423, 0.6962, 0.7967], ["O", 0.9174, 0.3529, 0.2997], ["O", 0.1654, 0.7287, 0.723], ["La", 0.1642, 0.422, 0.5238], ["La", 0.0586, 0.7315, 0.1323], ["O", 0.48, 0.9358, 0.7281], ["La", 0.0997, 0.079, 0.5984], ["O", 0.3442, 0.4546, 0.9271]]}, "structure_after_r2scan": {"lattice_angstrom": [[11.465, 0.058, -0.109], [0.058, 11.988, -0.267], [-0.109, -0.267, 12.019]], "sites_fractional": [["O", 0.1331, 0.7902, 0.3194], ["La", 0.9743, 0.968, 0.337], ["O", 0.93, 0.5861, 0.1855], ["O", 0.0257, 0.1454, 0.9427], ["La", 0.7858, 0.8768, 0.5551], ["La", 0.3204, 0.8579, 0.8097], ["O", 0.4374, 0.572, 0.4444], ["La", 0.8821, 0.2957, 0.5306], ["O", 0.3086, 0.9283, 0.1627], ["O", 0.644, 0.4977, 0.0513], ["La", 0.5566, 0.09, 0.8416], ["O", 0.7115, 0.4361, 0.5058], ["La", 0.0396, 0.4235, 0.1347], ["O", 0.7652, 0.163, 0.8916], ["O", 0.6524, 0.7345, 0.6141], ["Ga", 0.4264, 0.1804, 0.5434], ["La", 0.5297, 0.403, 0.4126], ["La", 0.3383, 0.3972, 0.1054], ["O", 0.1749, 0.5753, 0.1215], ["La", 0.012, 0.8215, 0.8355], ["O", 0.5171, 0.3819, 0.2134], ["O", 0.212, 0.4158, 0.295], ["La", 0.2789, 0.6196, 0.3059], ["Ga", 0.1538, 0.0943, 0.8688], ["O", 0.8325, 0.1347, 0.3984], ["O", 0.2774, 0.0318, 0.9501], ["O", 0.1992, 0.6113, 0.4831], ["O", 0.2776, 0.2247, 0.1433], ["O", 0.335, 0.297, 0.4958], ["La", 0.637, 0.3268, 0.6788], ["La", 0.1867, 0.5809, 0.9031], ["O", 0.4951, 0.4648, 0.6835], ["Ga", 0.5684, 0.5291, 0.1818], ["O", 0.469, 0.2, 0.698], ["O", 0.603, 0.353, 0.8581], ["O", 0.7156, 0.634, 0.8417], ["O", 0.0619, 0.9117, 0.0337], ["O", 0.4297, 0.5908, 0.1374], ["O", 0.8373, 0.3889, 0.712], ["La", 0.5348, 0.5341, 0.8765], ["La", 0.9633, 0.307, 0.8497], ["La", 0.635, 0.8121, 0.8026], ["Ga", 0.454, 0.9339, 0.5819], ["O", 0.8585, 0.6946, 0.4709], ["O", 0.3463, 0.0471, 0.5491], ["O", 0.5699, 0.9355, 0.4802], ["La", 0.8012, 0.5833, 0.6481], ["O", 0.407, 0.1006, 0.3166], ["La", 0.8115, 0.5985, 0.0154], ["La", 0.3611, 0.6201, 0.6275], ["O", 0.8719, 0.3977, 0.01], ["O", 0.9213, 0.1454, 0.6894], ["O", 0.111, 0.41, 0.9487], ["O", 0.2605, 0.7787, 0.9789], ["O", 0.8781, 0.8818, 0.1606], ["O", 0.9062, 0.7478, 0.6867], ["O", 0.508, 0.1984, 0.9966], ["La", 0.3109, 0.9234, 0.3641], ["Ga", 0.8752, 0.2075, 0.2692], ["O", 0.8581, 0.9429, 0.8726], ["O", 0.706, 0.9957, 0.7077], ["O", 0.7588, 0.1688, 0.1671], ["Ga", 0.7266, 0.8564, 0.2028], ["O", 0.0051, 0.1266, 0.2207], ["O", 0.5737, 0.2167, 0.491], ["La", 0.3273, 0.3324, 0.7686], ["O", 0.6434, 0.5658, 0.3129], ["Ga", 0.8302, 0.0646, 0.7818], ["La", 0.8989, 0.046, 0.0467], ["O", 0.6734, 0.7306, 0.1238], ["La", 0.8429, 0.5373, 0.3586], ["O", 0.1777, 0.2034, 0.7676], ["O", 0.9875, 0.9228, 0.5284], ["O", 0.5913, 0.949, 0.1913], ["La", 0.6304, 0.0669, 0.3546], ["O", 0.9994, 0.6669, 0.953], ["O", 0.3754, 0.8047, 0.5386], ["La", 0.4699, 0.7899, 0.1015], ["O", 0.5158, 0.9141, 0.9458], ["La", 0.4241, 0.0872, 0.1183], ["O", 0.4231, 0.7671, 0.295], ["O", 0.2293, 0.477, 0.6952], ["O", 0.9641, 0.4869, 0.5255], ["O", 0.1358, 0.9694, 0.7699], ["O", 0.1514, 0.04, 0.3991], ["La", 0.5646, 0.7256, 0.4236], ["La", 0.0557, 0.7312, 0.5424], ["La", 0.215, 0.2071, 0.321], ["La", 0.684, 0.3006, 0.0333], ["O", 0.0714, 0.2481, 0.5085], ["Ga", 0.2177, 0.9213, 0.0381], ["O", 0.7577, 0.8903, 0.3556], ["O", 0.452, 0.7001, 0.8004], ["O", 0.9111, 0.3537, 0.3007], ["O", 0.1795, 0.7244, 0.7307], ["La", 0.1598, 0.4246, 0.5099], ["La", 0.0514, 0.7402, 0.1408], ["O", 0.4796, 0.9376, 0.7288], ["La", 0.1102, 0.0795, 0.6007], ["O", 0.3541, 0.4581, 0.9227]]}, "run_times": ["r²SCAN and HSE06 on the channel's crystal in our DFT code (4 atoms): 11 s on 16 vCPUs (Intel Xeon).", "melt, quench and vibrations of the glass with PET-MAD, 6 runs (100 atoms): 1,781 to 2,441 s each on 4 vCPUs (AMD EPYC).", "r²SCAN relaxation of the glass in our DFT code, 6 runs (100 atoms): 227 to 1,000 s each on 16 vCPUs (AMD EPYC, Intel Xeon).", "levels of the glass in our DFT code, once with HSE06 and twice with dielectric-dependent PBE0, 6 runs (100 atoms): 299 to 609 s each on 16 vCPUs (AMD EPYC).", "melt and quench of the insulator on the channel with PET-MAD, 10 runs (277 atoms): 697 to 1,964 s each on 16 vCPUs (AMD EPYC, Intel Xeon).", "r²SCAN relaxation of the stack in our DFT code, 10 runs (367 atoms): 498 to 1,715 s each on 16 vCPUs (AMD EPYC, Intel Xeon)."]}